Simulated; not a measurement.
{"formula": "CrPt4CuGa2", "space_group": "P4/mmm", "property": "electric field gradients and quadrupole couplings", "method": {"name": "r²SCAN", "program": "dft", "known_error": "These runs use the DFT code's usual PAW data, as the ground state did."}, "notes": ["The gradients are for atoms at rest. Vzz is the tensor's principal value of largest size. A coupling is the size of eQVzz/h, for the isotope's tabulated quadrupole moment Q (Stone, IAEA, INDC(NDS)-0833, 2021). A site's number counts its element's sites in the structure's order.", "Spin–orbit coupling is left out, which can move the gradients at and beside Pt. In our tests it moved some heavy elements' by next to nothing, and Bi's in Bi₂Se₃ by over half.", "We haven't compared a gradient at Pt with measurement, so the known error doesn't cover it.", "The gradients are those of the magnetic state, whose order, uneven filling of the orbitals or slight distortion can give a site a gradient or an asymmetry that the structure's symmetry forbids. Where it makes a site's atoms differ, the largest is given. An NQR line leaves out the hyperfine field of that order, which would split it.", "The remaining notes are on the crystal's structure and ground state.", "r²SCAN puts the magnetic metals Cr, Fe and Co too low in energy beside many of their compounds, so one that has been made can seem unstable, most of all where that element is among its competing phases.", "r²SCAN can give a metal moments that are too large, or that the real one lacks, and can choose the wrong order."], "caution": "Some of these results are doubtful; see the notes after them.", "structure": {"cell": {"a": 3.99, "c": 7.19}, "sites": [["Cr", "1a", 0, 0, 0], ["Pt", "4i", 0, 0.5, 0.2534], ["Cu", "1d", 0.5, 0.5, 0.5], ["Ga", "1b", 0, 0, 0.5], ["Ga", "1c", 0.5, 0.5, 0]], "relaxed_in": "r²SCAN", "starting_structure": "a calculated one from the Open Quantum Materials Database"}, "values": {"sites": {"Cr": {"Vzz_1e21_V_per_m2": -1.94, "asymmetry": 0.19, "isotope": "53Cr", "quadrupole_coupling_size_MHz": 7.02, "highest_NQR_line_MHz": 3.53}, "Pt": {"Vzz_1e21_V_per_m2": 12.9, "asymmetry": 0.2, "Vzz_axis": "along c"}, "Cu": {"Vzz_1e21_V_per_m2": -1.82, "asymmetry": 0.21, "isotope": "63Cu", "quadrupole_coupling_size_MHz": 9.66, "highest_NQR_line_MHz": 4.87}, "Ga1": {"Vzz_1e21_V_per_m2": -2.1, "asymmetry": 0.36, "isotope": "69Ga", "quadrupole_coupling_size_MHz": 8.68, "highest_NQR_line_MHz": 4.43}, "Ga2": {"Vzz_1e21_V_per_m2": -0.5, "asymmetry": 0.52, "isotope": "69Ga", "quadrupole_coupling_size_MHz": 2.07, "highest_NQR_line_MHz": 1.08}}}, "ground_state": {"method": "r²SCAN", "program": "dft", "energy_above_hull_meV_per_atom": 33, "magnetic_order": "antiferromagnetic"}, "notes_on_the_results": {"notes": ["By Löwdin's projections in the DFT code, Pt's d orbitals hold 9.04 electrons, and dxy + dx²−y² − (dxz + dyz)/2 − dz² is −0.05, with z along the axis of Vzz. These counts move charge from anions to cations, so they compare only between sites with like neighbours, and to about 0.03 electron. A positive imbalance makes Vzz more positive, but uneven p orbitals, which aren't counted, often outweigh it.", "The gradient at Pt is what is left of large parts that cancel.", "At Cr, Cu, Ga1 and Ga2, a coarser mesh of k-points may change the gradient by up to a quarter, or by 0.04 × 10²¹ V/m² where it is small.", "The remaining notes are on the crystal's structure and ground state.", "In its magnetic order, a distortion strains the crystal by up to 0.2%, which is averaged out in the structure that is given."]}, "run_times": {"this_property": ["r²SCAN single point with electric field gradients (16 atoms, 864 k-points, spin-polarised): 3.3 min on 16 vCPUs (Intel Xeon).", "r²SCAN single point with electric field gradients on a coarser k-mesh as a check (16 atoms, 400 k-points, spin-polarised): 47 s on 16 vCPUs (Intel Xeon).", "r²SCAN single point (16 atoms, 400 k-points, spin-polarised): 43 s on 16 vCPUs (AMD EPYC).", "Together these used 77 vCPU-minutes."]}}